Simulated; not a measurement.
{"formula": "BOF", "space_group": "Cm", "property": "relaxed structure and formation energy", "method": {"name": "r²SCAN+rVV10", "program": "dft", "known_error": "On crystals of molecules or chains in our tests, it missed measured formation enthalpies by 0.07 eV per atom and volumes by 3% on average; but in 131 F-rich crystals, r²SCAN+rVV10, mostly without a U, made every volume smaller than the measured one, by 6% on average. Its competing phases and elements may have used any of our builds. Put on one zero, their energies agreed within 0.13 meV per atom in nine of ten, but about one magnetic run in fifty ended in another state."}, "notes": ["A learned potential took the relaxation's first steps, and DFT finished it. No distortion of lower symmetry was looked for, except any that an order of spins or orbitals brings, so the crystal may be unstable against one.", "The hull is built from a list of measured and predicted phases of these elements, in the same method. Most of those were relaxed by a learned potential and then loosely by DFT, which in a few left the potential's cell as it was.", "The gap in r²SCAN+rVV10 is typically 20 to 30% too narrow, by our tests."], "caution": "Some of these results are doubtful; see the notes after them.", "structure": {"cell": {"a": 7.909, "b": 2.399, "c": 3.489, "beta": 95.72}, "sites": [["B", "2a", 0, 0, 0], ["O", "2a", 0.435, 0, 0.8631], ["F", "2a", 0.1293, 0, 0.2742]], "relaxed_in": "r²SCAN+rVV10", "before_relaxation": {"source": "a calculated one from the Alexandria database", "space_group": "Cm", "cell": {"a": 8.417, "b": 2.415, "c": 3.907, "beta": 94.84}, "sites": [["B", "2a", 0, 0, 0], ["O", "2a", 0.4399, 0, 0.8743], ["F", "2a", 0.1196, 0, 0.251]]}}, "values": {"formation_energy_eV_per_atom": -2.715, "energy_above_hull_meV_per_atom": 81, "cohesive_energy_eV_per_atom": 6.06, "band_gap_eV": 7.89, "gap_is_direct": true, "least_direct_gap_eV": 7.89, "density_g_per_cm3": 2.31, "volume_Å3_per_atom": 10.98, "magnetic_order": "none", "dimensions_of_bonding": 1, "is_polar": true, "nearest_neighbours_Å": {"B–F": 1.33, "B–O": 1.37}, "neighbours": {"B": "1 F at 1.33 Å and 2 O at 1.37 Å", "O": "2 B at 1.37 Å (122° apart)", "F": "1 B at 1.33 Å"}, "lowest_mixture_of_other_formulas": [{"formula": "B2O3", "space_group": "Cmc2_1", "share_of_atoms": 0.556, "formation_energy_eV_per_atom": -2.582, "structure_is_from": "the Materials Project"}, {"formula": "BF3", "space_group": "P2_1/c", "share_of_atoms": 0.444, "formation_energy_eV_per_atom": -3.015, "structure_is_from": "the Materials Project"}], "energy_above_that_mixture_meV_per_atom": 60}, "measured": ["Measured on B3O3F3 (phase not stated): formation enthalpy -2454 kJ/mol (298.15 K, solution calorimetry)."], "notes_on_the_results": {"notes": ["In a separate calculation of its elastic constants at 0 K, a strain lowered the structure's energy, so it came out mechanically unstable. These values are for it undistorted.", "Through its 2 O and 1 F, B shares corners with 2 B (B–O–B 122°).", "The strongest bonds, judged by their lengths, form chains, and the shortest contact between those is B–F at 2.82 Å.", "The formation energy is relative to α-rhombohedral B, O₂ molecules and F₂ molecules.", "The crystal lies 81 meV per atom above another structure of this formula, one from our own calculations in space group Pbca, whose strongest bonds, judged by their lengths, form layers. That structure has a formation energy of −2.796 eV per atom and 9.0 Å³ per atom, and is listed with 24 atoms in its primitive cell. On its own mesh of k-points, that structure's gap is 9.9 eV in r²SCAN+rVV10.", "No moments survive from a start with parallel spins.", "The band gap is direct, at the zone-boundary point k = (0.5, 0.5, 0). Here k is in the reciprocal axes of the conventional cell."]}, "run_times": {"relaxation_and_ground_state": ["The learned potential PET-MAD, first guess at the structure, which DFT may not use (3 atoms): 18 s on 4 vCPUs (AMD EPYC).", "r²SCAN+rVV10 single point (3 atoms, 288 k-points, spin-polarised): 7 s on 4 vCPUs (AMD EPYC).", "r²SCAN+rVV10 relaxation (3 atoms, 288 k-points, 11 steps): 12 s on 4 vCPUs (AMD EPYC).", "r²SCAN+rVV10 relaxation (3 atoms, 1,200 k-points, 2 steps): 8 s on 16 vCPUs (AMD EPYC).", "r²SCAN+rVV10 single point with band energies, 2 runs (3 atoms, 288 k-points): 6 s (bands at 8 k-points) and 7 s (bands at 414 k-points) on 4 vCPUs (AMD EPYC).", "Together these used 5.5 vCPU-minutes."]}}